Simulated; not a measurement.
{"formula": "LaCu", "space_group": "Pnma", "property": "surface energy and work function", "of": {"face": "(1 0 1)", "termination": "La, with La at 0.84 Å and Cu at 1.31 Å beneath it as cut"}, "method": {"name": "r²SCAN on a slab", "program": "dft", "known_error": "In our r²SCAN tests, work functions were 0.2 eV too low on average and up to 0.7 (37 faces of 16 crystals), and five elements' mean surface energies within 21% of measurement; compounds' are untested."}, "notes": ["The surface stress is rough: in our test on one face of a metal, it went from 0.8 to 1.9 N/m with the mesh and the thickness.", "The cut breaks 18.3 La–Cu (2.97 to 3.29 Å) and 18.3 La–La (3.69 to 3.79 Å) bonds per nm², for the two new faces together.", "The slab is bare and stoichiometric. A learned potential (PET-OMat) chose its cut and starting positions, from which r²SCAN relaxed it. A reconstruction may have been missed, and no other thickness was tried."], "values": {"surface_energy_J_per_m2": 0.91, "work_function_eV": 2.37, "tensile_surface_stress_averaged_over_directions_N_per_m": 1.4, "outer_atoms_move_out_from_slab_middle_A": {"La": -0.27}}, "structure": {"cell": {"a": 7.668, "b": 4.617, "c": 5.555}, "sites": [["La", "4c", 0.1748, 0.25, 0.0933], ["Cu", "4c", 0.0319, 0.25, 0.5961]], "relaxed_in": "r²SCAN", "starting_structure": "a calculated one from the Materials Project", "slab": {"atoms": 24, "thickness_A": 13.5, "surface_cell": {"a": 4.62, "b": 9.47, "gamma": 90.0}}}, "ground_state": {"method": "r²SCAN", "program": "dft", "energy_above_hull_meV_per_atom": 0, "magnetic_order": "none"}, "run_times": {"this_property": ["The learned potential PET-OMat, first guess at the structure, which DFT may not use (8 atoms): 10 s on 4 vCPUs (AMD EPYC).", "The learned potential PET-OMat, screening and relaxations of candidate slabs, 4 runs (at most 112 atoms): from 38 s (1 face) to 2.2 min (14 faces) on 16 vCPUs, summing to 4.3 min.", "r²SCAN relaxation in a fixed cell, 4 runs (cell with vacuum): from 45 s (24 atoms, 40 k-points, 6 steps) to 99 s (24 atoms, 40 k-points, 8 steps) on 16 vCPUs (AMD EPYC), summing to 4.6 min.", "r²SCAN single point, 7 runs: from 18 s (8 atoms, 1,080 k-points) to 87 s (24 atoms, 96 k-points, cell with vacuum) on 16 vCPUs (AMD EPYC), summing to 5.9 min.", "Together these used 4.0 vCPU-hours.", "These runs were for 4 cuts of its faces together."]}}